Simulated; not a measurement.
{"formula": "RuSe2Br6", "space_group": "C2/m", "property": "Mössbauer parameters", "of": {"nucleus": "99Ru"}, "method": {"name": "r²SCAN+rVV10", "program": "dft", "known_error": "In our tests its isomer shifts missed 11 measured ones by 0.06 mm/s on average, of a range of 1.9."}, "notes": ["The parameters are for atoms at rest. Velocities are for the γ ray of 89.4 keV. The coupling is eQVzz, for the excited level's tabulated quadrupole moment Q of +231 mb (Stone, IAEA, INDC(NDS)-0833, 2021).", "The isomer shift is against Ru metal, from the density at the nucleus by a straight line that is fitted to the measured shifts of 11 sites. Four of those are complex ions, which we calculated in salts of our own choice. We haven't compared this nucleus's calculated couplings with measured ones.", "The remaining notes are on the crystal's structure and ground state.", "The gap of a halide in r²SCAN+rVV10 is typically 25 to 35% too narrow, by our tests."], "structure": {"cell": {"a": 10.282, "b": 12.911, "c": 3.863, "beta": 95.01}, "sites": [["Ru", "2a", 0, 0, 0], ["Se", "4i", 0.2306, 0, 0.9485], ["Br", "4h", 0, 0.1307, 0.5], ["Br", "8j", 0.1644, 0.3588, 0.755]], "relaxed_in": "r²SCAN+rVV10", "starting_structure": "a calculated one from the Alexandria database"}, "values": {"sites": {"Ru": {"isomer_shift_mm_per_s": -0.68, "quadrupole_coupling_mm_per_s": -0.77, "Vzz_1e21_V_per_m2": -9.97, "asymmetry": 0.05, "Vzz_axis": "along a (towards a neighbouring Se)"}}}, "ground_state": {"method": "r²SCAN+rVV10", "program": "dft", "energy_above_hull_meV_per_atom": 47, "magnetic_order": "none"}, "notes_on_the_results": {"notes": ["By Löwdin's projections, Ru's d orbitals hold 7.25 electrons, and dxy + dx²−y² − (dxz + dyz)/2 − dz² is −0.05, with z along the axis of Vzz. These counts move charge from anions to cations, so they compare only between sites with like neighbours, and to about 0.03 electron. A positive imbalance makes Vzz more positive, but uneven p orbitals, which aren't counted, often outweigh it.", "The remaining notes are on the crystal's structure and ground state.", "The crystal's relaxation began in space group P-1 with 9 atoms in the primitive cell, and ended within 0.03 Å of the higher symmetry of space group C2/m."]}, "run_times": {"this_property": ["r²SCAN+rVV10 single point with electric field gradients (9 atoms, 160 k-points): 5 s on 16 vCPUs (AMD EPYC).", "r²SCAN+rVV10 single point (9 atoms, 160 k-points): 32 s on 16 vCPUs (Intel Xeon).", "Together these used 9.9 vCPU-minutes."]}}